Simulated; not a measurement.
{"formula": "TaOBrCl2", "space_group": "C2/m", "property": "band gap", "method": {"name": "HSE06, without phonons or spin–orbit coupling, but for the values that name the coupling", "program": "dft", "known_error": "In our tests on 25 oxides of early transition metals to which it gave 2 to 4 eV, HSE06 missed the measured gap, mostly an edge of absorption, by 0.4 eV on average, and was usually too wide."}, "notes": ["The change that spin–orbit coupling makes to the gap is from HSE06 made self-consistent with it."], "values": {"band_gap_eV": 3.79, "gap_type": "direct", "valence_top_at": "Γ", "conduction_bottom_at": "Γ", "least_direct_gap_eV": 3.79, "band_gap_with_spin_orbit_eV": 3.7, "least_direct_gap_with_spin_orbit_eV": 3.7}, "structure": {"cell": {"a": 12.993, "b": 3.799, "c": 11.258, "beta": 121.16}, "sites": [["Ta", "4i", 0.127, 0, 0.1947], ["O", "4i", 0.3869, 0, 0.8275], ["Br", "4i", 0.3438, 0, 0.3011], ["Cl", "4i", 0.1022, 0, 0.9549], ["Cl", "4i", 0.1135, 0, 0.3884]], "relaxed_in": "r²SCAN+rVV10", "starting_structure": "a calculated one from the Open Quantum Materials Database"}, "ground_state": {"method": "r²SCAN+rVV10", "program": "dft", "energy_above_hull_meV_per_atom": 0, "band_gap_eV": 3.07, "band_gap_with_spin_orbit_eV": 2.98, "magnetic_order": "none"}, "run_times": {"this_property": ["HSE06 single point with band energies (10 atoms, 30 k-points, bands at 5 k-points): 11 s on 16 vCPUs (AMD EPYC).", "HSE06 single point (10 atoms, 24 k-points): 5 s on 16 vCPUs (AMD EPYC).", "HSE06+SOC single point (10 atoms, 24 k-points): 29 s on 16 vCPUs (AMD EPYC).", "Together these used 12 vCPU-minutes."]}}